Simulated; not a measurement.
{"formula": "Ir6Zn5Ge", "space_group": "Cmmm", "property": "plasma frequency and Fermi velocity", "method": {"name": "r²SCAN", "program": "The DFT code and BoltzTraP2 26.3.1", "known_error": "In our tests on 28 metals, its plasma frequencies missed the measured ones by 13% in the median and were mostly too high, most of all in the magnets Fe and FeSn, at 1.7 and 2.6 times the measured."}, "notes": ["BoltzTraP2 interpolated the bands from 4048 irreducible k-points. The sums over the Fermi surface are at 300 K, without spin–orbit coupling. The plasma frequency is Drude's, unscreened. All electrons are taken to have one mean free path λ, which isn't calculated. Correlations that make electrons heavier are left out."], "values": {"plasma_frequency_eV": 6.76, "rms_fermi_velocity_1e5_m_per_s": 9.11, "resistivity_times_mean_free_path_1e-16_ohm_m2": 10.0, "lowest_plasma_frequency_eV": 6.56, "highest_plasma_frequency_eV": 6.91, "resistivity_times_mean_free_path_along_best_axis_1e-16_ohm_m2": 9.64, "resistivity_times_mean_free_path_along_worst_axis_1e-16_ohm_m2": 10.5}, "structure": {"cell": {"a": 4.249, "b": 12.755, "c": 6.01}, "sites": [["Ir", "4k", 0, 0, 0.2574], ["Ir", "8n", 0, 0.3373, 0.2513], ["Zn", "2b", 0.5, 0, 0], ["Zn", "4i", 0, 0.1674, 0], ["Zn", "4j", 0, 0.1727, 0.5], ["Ge", "2c", 0.5, 0, 0.5]], "relaxed_in": "r²SCAN", "starting_structure": "a calculated one from the Alexandria database"}, "ground_state": {"method": "r²SCAN", "program": "dft", "energy_above_hull_meV_per_atom": 8, "magnetic_order": "none"}, "notes_on_the_results": {"notes": ["The plasma frequency is 6.91 eV along a, 6.79 along c and 6.56 along b, with a root mean square of 6.76. On their own k-mesh, these sums have 0.29 states per eV and atom at the Fermi level.", "The resistivity times λ is 9.64 × 10⁻¹⁶ Ω m² along a, 9.96 along c and 10.5 along b, with a harmonic mean of 10.0."]}, "run_times": {"this_property": ["r²SCAN single point with band energies, 13 runs (12 atoms, 270 k-points): from 14 s (bands at 88 k-points) to 31 s (bands at 1,012 k-points) on 16 vCPUs, summing to 5.2 min.", "BoltzTraP2, band interpolation and Boltzmann transport, 4 runs (12 atoms, 8 bands): from 14 s (88 irreducible k-points) to 26 s (1,463 irreducible k-points) on 4 vCPUs (AMD EPYC), summing to 70 s.", "BoltzTraP2, band interpolation and Boltzmann transport (12 atoms, 8 bands, 4,048 irreducible k-points): 76 s on 32 vCPUs (AMD EPYC).", "Together these used 2.1 vCPU-hours."]}}